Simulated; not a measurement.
{"material": "amorphous Sc₀.₈Nb₀.₂O₁.₇ on 4H-SiC", "family": "amorphous insulators on GaN and silicon carbide", "design": {"channel": "4H-SiC", "host": "Sc", "guest": "Nb", "share": 0.2, "nitrogen": 0}, "what": "one cell of amorphous Sc₀.₈Nb₀.₂O₁.₇", "formula": "Nb8Sc32O68", "method": "Quenched from the melt with the learned potential PET-MAD, which also gave the vibrations, and relaxed with its cell in r²SCAN (our DFT code). The gap with vibrations is from one snapshot, so its difference from the gap at rest is noisy. A gap is at Γ. It passes over one filled level for every 20 anions, and up to as many empty ones that are spread over fewer than ten atoms. Our DFT code is version 0.2.0, and VASP is version 6.6.1, in our patched build r10. PET-MAD gives forces in two ways, as the gradient of its energy and by a quicker direct prediction, which needn't agree with it. This cell was quenched with the gradient, and the glasses in the method's own check against measurements with the direct forces. The optical permittivity is from r²SCAN in VASP.", "check_against_measurements": {"summary": "Barriers for holes were compared with 18 photoemission values from three groups, mostly of simple oxides on GaN. A change of insulator within one group's values was 0.63 eV off, against 1.03 eV for predicting no change, but among the metal oxides alone it was hardly better than predicting no change. Barriers for electrons failed the same check (1.6 eV off, no better than no change), and oxynitrides, the interface's own dipole and the other properties are unchecked.", "properties": {"barrier for holes": {"bar": "missed, with an error in a change of 0.63 eV, where 0.5 was allowed and predicting no change gives 1.03", "least_change_taken_as_resolved": "0.65 eV"}}, "failed": {"barrier for electrons": "an error in a change of 1.63 eV, against a bar of 0.50 and 1.60 for predicting no change"}}, "known_limit": "Against 12 measured cases on GaN and SiC, ten of this method's conduction edges were within about 0.8 eV, as often high as low. MgO's was about 3 eV too low, and that of an oxide of Al and Ti 1.5 eV too high. So a change in the barrier for electrons between insulators was no better than predicting none.", "caveats": ["By our own rule, a cell is partly crystallised if its cations' strongest Bragg peak is over half a perfect crystal's. Glassy ones have 0.15 to 0.4 of it, and some lie between.", "The hybrid's gaps of these glasses can miss those of real films by about 2 eV either way. Silica's is 9.9 eV against a measured 8.9 (Afanas'ev and Stesmans, 2000), and MgO's barriers on GaN are 2.3 eV for holes and 0.1 for electrons, against a measured 1.2 and 2.8 (Supardan and colleagues, 2019)."], "quench_ps": 13.8, "partly_crystallised": false, "density_g_cm3": 3.814, "optical_permittivity_zz": 4.033, "gap_ev": {"r2scan": 3.905, "hse06": 4.963, "dielectric_dependent_pbe0": 5.713, "dielectric_dependent_pbe0_with_vibrations": 5.406}, "cations": {"Nb": {"anions_around": 5.625, "median_bond_angstrom": 1.961}, "Sc": {"anions_around": 5.719, "median_bond_angstrom": 2.094}}, "largest_force_left_ev_angstrom": 0.026, "structure_from_learned_potential": {"lattice_angstrom": [[11.278, 0.0, 0.0], [0.0, 11.278, 0.0], [0.0, 0.0, 11.278]], "sites_fractional": [["O", 0.7338, 0.3661, 0.7468], ["O", 0.097, 0.4141, 0.2931], ["Nb", 0.4711, 0.5597, 0.8011], ["O", 0.9387, 0.9446, 0.6517], ["O", 0.4189, 0.5868, 0.3649], ["O", 0.0325, 0.2607, 0.5793], ["O", 0.7407, 0.89, 0.7633], ["O", 0.808, 0.5602, 0.9714], ["O", 0.2435, 0.0349, 0.1983], ["Sc", 0.9427, 0.5878, 0.8572], ["O", 0.7516, 0.825, 0.0552], ["Sc", 0.4743, 0.6864, 0.2354], ["O", 0.5083, 0.9513, 0.9185], ["Sc", 0.7728, 0.7093, 0.3899], ["O", 0.3445, 0.4635, 0.1474], ["Sc", 0.5708, 0.9341, 0.506], ["O", 0.6384, 0.3884, 0.155], ["Sc", 0.6928, 0.9569, 0.9335], ["Sc", 0.742, 0.4272, 0.3074], ["O", 0.5874, 0.5803, 0.6614], ["O", 0.1264, 0.5676, 0.8368], ["O", 0.5827, 0.4531, 0.9052], ["Sc", 0.1233, 0.703, 0.4515], ["Sc", 0.9404, 0.7657, 0.6489], ["Sc", 0.8148, 0.1637, 0.4139], ["Sc", 0.4872, 0.5139, 0.5106], ["O", 0.3657, 0.8208, 0.2108], ["O", 0.3819, 0.3675, 0.4299], ["Sc", 0.2134, 0.5549, 0.6677], ["O", 0.4418, 0.2284, 0.7947], ["Sc", 0.8807, 0.1173, 0.0944], ["Sc", 0.4307, 0.8295, 0.8289], ["Sc", 0.016, 0.3287, 0.9836], ["Nb", 0.4864, 0.4336, 0.061], ["Nb", 0.7967, 0.0366, 0.6887], ["O", 0.1306, 0.8429, 0.3381], ["O", 0.7287, 0.0162, 0.5392], ["O", 0.3901, 0.5032, 0.661], ["O", 0.6882, 0.5359, 0.4398], ["Nb", 0.2648, 0.2575, 0.7972], ["O", 0.515, 0.1359, 0.5562], ["O", 0.8293, 0.5737, 0.2408], ["Sc", 0.7534, 0.3989, 0.9285], ["Nb", 0.3019, 0.8702, 0.5966], ["O", 0.6444, 0.7369, 0.2523], ["O", 0.2186, 0.3715, 0.6964], ["O", 0.0046, 0.7291, 0.1347], ["Nb", 0.173, 0.0533, 0.0561], ["Sc", 0.3891, 0.9763, 0.2956], ["O", 0.1378, 0.9, 0.9969], ["Sc", 0.2173, 0.5151, 0.9895], ["O", 0.4552, 0.1612, 0.2942], ["O", 0.7805, 0.2126, 0.5989], ["Sc", 0.599, 0.2403, 0.6918], ["O", 0.298, 0.1069, 0.9607], ["O", 0.6702, 0.7801, 0.5209], ["O", 0.2319, 0.687, 0.0196], ["O", 0.9307, 0.1435, 0.7484], ["Sc", 0.6985, 0.9208, 0.2176], ["Sc", 0.7226, 0.653, 0.1044], ["O", 0.2911, 0.7192, 0.5399], ["O", 0.9365, 0.3933, 0.833], ["O", 0.5469, 0.5949, 0.0964], ["O", 0.1643, 0.9454, 0.555], ["O", 0.6478, 0.2675, 0.3583], ["O", 0.3771, 0.4669, 0.9193], ["Sc", 0.0114, 0.563, 0.202], ["Sc", 0.7353, 0.4943, 0.6106], ["O", 0.4855, 0.2618, 0.0562], ["O", 0.8251, 0.8662, 0.3204], ["O", 0.874, 0.3285, 0.3676], ["O", 0.2696, 0.8783, 0.7675], ["O", 0.7737, 0.1027, 0.244], ["Sc", 0.0265, 0.3895, 0.4528], ["O", 0.1004, 0.7057, 0.6558], ["Sc", 0.4783, 0.1221, 0.9419], ["Nb", 0.9049, 0.3024, 0.687], ["O", 0.5657, 0.9547, 0.3264], ["Sc", 0.261, 0.4814, 0.3267], ["O", 0.9677, 0.0781, 0.4398], ["Sc", 0.1645, 0.7519, 0.8614], ["O", 0.8189, 0.6402, 0.7082], ["O", 0.1868, 0.1333, 0.7308], ["O", 0.5593, 0.7019, 0.8473], ["O", 0.9046, 0.4419, 0.5849], ["Sc", 0.6079, 0.2005, 0.1859], ["O", 0.3381, 0.6659, 0.8028], ["O", 0.9805, 0.7609, 0.8675], ["Sc", 0.6579, 0.7446, 0.6948], ["O", 0.1869, 0.3269, 0.9296], ["O", 0.1574, 0.519, 0.494], ["O", 0.6738, 0.1081, 0.7971], ["O", 0.1702, 0.6292, 0.2762], ["Sc", 0.0593, 0.078, 0.6091], ["O", 0.056, 0.1732, 0.0587], ["O", 0.4859, 0.8579, 0.6615], ["Nb", 0.4968, 0.2463, 0.4348], ["O", 0.8435, 0.2829, 0.0298], ["O", 0.5763, 0.3618, 0.5592], ["Sc", 0.1829, 0.7795, 0.1728], ["O", 0.9909, 0.9823, 0.1589], ["O", 0.8607, 0.0088, 0.9607], ["O", 0.0453, 0.4867, 0.0493], ["Sc", 0.9463, 0.8567, 0.0248], ["O", 0.6309, 0.0688, 0.0672], ["O", 0.9414, 0.7163, 0.4726], ["Sc", 0.9855, 0.9382, 0.3308], ["O", 0.3874, 0.9476, 0.4694]]}, "structure_after_r2scan": {"lattice_angstrom": [[11.236, 0.085, -0.156], [0.085, 11.573, 0.042], [-0.156, 0.042, 10.952]], "sites_fractional": [["O", 0.7368, 0.3647, 0.7527], ["O", 0.093, 0.4174, 0.2872], ["Nb", 0.4737, 0.5619, 0.7992], ["O", 0.9437, 0.945, 0.6588], ["O", 0.4169, 0.5856, 0.3601], ["O", 0.0314, 0.2589, 0.5809], ["O", 0.7397, 0.8889, 0.7567], ["O", 0.8037, 0.5578, 0.9759], ["O", 0.2341, 0.0343, 0.2067], ["Sc", 0.9486, 0.5806, 0.8718], ["O", 0.7513, 0.8268, 0.0496], ["Sc", 0.4712, 0.6893, 0.2334], ["O", 0.5049, 0.9495, 0.9212], ["Sc", 0.7722, 0.7089, 0.3904], ["O", 0.3417, 0.4584, 0.1458], ["Sc", 0.5748, 0.9361, 0.51], ["O", 0.6477, 0.3862, 0.1418], ["Sc", 0.688, 0.954, 0.9263], ["Sc", 0.7425, 0.4299, 0.3052], ["O", 0.5878, 0.5822, 0.6604], ["O", 0.1276, 0.5669, 0.8337], ["O", 0.5802, 0.4521, 0.9015], ["Sc", 0.1178, 0.7004, 0.4527], ["Sc", 0.9406, 0.7669, 0.6591], ["Sc", 0.8168, 0.1691, 0.4148], ["Sc", 0.4925, 0.5109, 0.5058], ["O", 0.3617, 0.8236, 0.2109], ["O", 0.3805, 0.3666, 0.4224], ["Sc", 0.2152, 0.5535, 0.6696], ["O", 0.4412, 0.2294, 0.7975], ["Sc", 0.877, 0.112, 0.085], ["Sc", 0.4319, 0.8251, 0.8332], ["Sc", 0.0192, 0.3287, 0.0011], ["Nb", 0.4844, 0.431, 0.0587], ["Nb", 0.802, 0.0377, 0.6931], ["O", 0.1203, 0.8368, 0.3371], ["O", 0.7335, 0.0192, 0.5373], ["O", 0.3912, 0.5043, 0.6561], ["O", 0.6858, 0.5354, 0.4408], ["Nb", 0.2657, 0.263, 0.8045], ["O", 0.5171, 0.1401, 0.5569], ["O", 0.8247, 0.578, 0.2417], ["Sc", 0.7518, 0.3993, 0.9414], ["Nb", 0.3025, 0.8717, 0.5919], ["O", 0.641, 0.742, 0.2465], ["O", 0.2179, 0.3744, 0.6991], ["O", 0.9998, 0.7279, 0.1259], ["Nb", 0.1716, 0.0478, 0.054], ["Sc", 0.3919, 0.9782, 0.2916], ["O", 0.1378, 0.896, 0.9965], ["Sc", 0.2178, 0.515, 0.9926], ["O", 0.4624, 0.1592, 0.2893], ["O", 0.7805, 0.2116, 0.6041], ["Sc", 0.5999, 0.2419, 0.6951], ["O", 0.2999, 0.1051, 0.9686], ["O", 0.6702, 0.7825, 0.5203], ["O", 0.2335, 0.6837, 0.0199], ["O", 0.9356, 0.1435, 0.7548], ["Sc", 0.6997, 0.921, 0.2166], ["Sc", 0.7158, 0.6581, 0.0983], ["O", 0.2904, 0.728, 0.5279], ["O", 0.9407, 0.3894, 0.8425], ["O", 0.5428, 0.5891, 0.0991], ["O", 0.1683, 0.9564, 0.5505], ["O", 0.6484, 0.2736, 0.3555], ["O", 0.3738, 0.4674, 0.9141], ["Sc", 0.0056, 0.5692, 0.2], ["Sc", 0.7405, 0.4973, 0.6182], ["O", 0.4863, 0.2638, 0.0537], ["O", 0.8279, 0.8631, 0.3218], ["O", 0.8748, 0.3306, 0.3665], ["O", 0.2711, 0.8758, 0.7681], ["O", 0.776, 0.1017, 0.245], ["Sc", 0.0271, 0.389, 0.4557], ["O", 0.1071, 0.7136, 0.656], ["Sc", 0.4789, 0.1189, 0.9435], ["Nb", 0.9054, 0.2995, 0.6935], ["O", 0.568, 0.9532, 0.3253], ["Sc", 0.2582, 0.4821, 0.3245], ["O", 0.9673, 0.0805, 0.4425], ["Sc", 0.1661, 0.7503, 0.8554], ["O", 0.8196, 0.6375, 0.7114], ["O", 0.189, 0.141, 0.7388], ["O", 0.5631, 0.699, 0.8538], ["O", 0.9063, 0.438, 0.5893], ["Sc", 0.6145, 0.202, 0.183], ["O", 0.3388, 0.6651, 0.7999], ["O", 0.9798, 0.7549, 0.8612], ["Sc", 0.6597, 0.7421, 0.6968], ["O", 0.1883, 0.3284, 0.9419], ["O", 0.1541, 0.5208, 0.4944], ["O", 0.6715, 0.1036, 0.7958], ["O", 0.167, 0.6291, 0.2734], ["Sc", 0.0618, 0.0799, 0.6132], ["O", 0.0529, 0.1636, 0.0493], ["O", 0.4865, 0.8547, 0.6635], ["Nb", 0.4974, 0.2482, 0.4318], ["O", 0.847, 0.2811, 0.0396], ["O", 0.5767, 0.3601, 0.559], ["Sc", 0.1798, 0.778, 0.1714], ["O", 0.9843, 0.9785, 0.1536], ["O", 0.8576, 0.0064, 0.9451], ["O", 0.0394, 0.4961, 0.0416], ["Sc", 0.943, 0.8563, 0.0161], ["O", 0.6357, 0.0715, 0.0618], ["O", 0.9368, 0.7088, 0.4796], ["Sc", 0.9836, 0.9423, 0.3322], ["O", 0.391, 0.9529, 0.4691]]}, "run_times": ["r²SCAN and HSE06 on the channel's crystal in our DFT code (8 atoms): 8 s on 16 vCPUs (Intel Xeon).", "melt and quench of the insulator on the channel with PET-MAD, 10 runs (277 atoms): 581 to 1,814 s each on 16 vCPUs (AMD EPYC, Intel Xeon).", "r²SCAN relaxation of the stack in our DFT code, 10 runs (373 atoms): 187 to 442 s each on 16 vCPUs (Intel Xeon).", "melt, quench and vibrations of the glass with PET-MAD, on its energy's gradient, 6 runs (108 atoms): 3,341 to 3,578 s each on 4 vCPUs (AMD EPYC).", "r²SCAN relaxation of the glass in our DFT code, 6 runs (108 atoms): 97 to 418 s each on 16 vCPUs (AMD EPYC, Intel Xeon).", "levels of the glass in our DFT code, once with HSE06 and twice with dielectric-dependent PBE0, 6 runs (108 atoms): 257 to 333 s each on 16 vCPUs (AMD EPYC)."]}